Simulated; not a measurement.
{"formula": "ZrCr2", "space_group": "I4_1/amd", "property": "the thermal expansion, the Grüneisen parameter, and the volume and bulk modulus when warm", "method": {"name": "quasi-harmonic phonons, starting from the crystal as relaxed in r²SCAN", "program": "dft", "settings": {"functional": "PBEsol", "axes": false}, "run_in": "PBEsol", "in_general": "Phonons at a few wavevectors are calculated with the crystal pulled and pushed, after relaxing it in the chosen functional. Grüneisen's relation gives the expansion, at the volume of 0 K. Further anharmonicity and magnetic disorder are left out. For 50 simple crystals at 300 K, PBEsol and r²SCAN were typically 5–10% off measurement, and one time in ten a quarter off (Adachi, 2009; Corruccini and Gniewek, 1961; others). The DFT code gives the forces and stresses. Our own scripts take the compliance and the phonons by finite differences, and sum over the modes. Learned potentials, on structures that they relaxed, usually guide the choice of wavevectors and swelling."}, "values": {"mean_linear_thermal_expansion_at_300_K_by_PBEsol_in_10⁻⁶/K": null, "mean_linear_thermal_expansion_from_300_to_1000_K_by_PBEsol_in_10⁻⁶/K": null, "mean_Grüneisen_parameter_at_300_K_by_PBEsol": null, "thermal_pressure_coefficient_at_300_K_by_PBEsol_in_MPa/K": null, "Reuss_bulk_modulus_at_300_K_by_PBEsol_in_GPa": null, "heat_capacity_at_constant_pressure_at_300_K_by_PBEsol_in_J/(K·mol_of_atoms)": null, "volume_at_300_K_with_vibrations_by_PBEsol_in_Å³_per_atom": null, "mean_linear_thermal_expansion_at_300_K_in_the_full_quasi-harmonic_approximation_by_PBEsol_in_10⁻⁶/K": null, "share_of_the_positive_part_of_the_expansion_at_300_K_that_modes_with_a_negative_Grüneisen_parameter_cancel_by_PBEsol_in_%": null}, "structure": {"origin_choice": 2, "cell": {"a": 5.372, "c": 6.942}, "sites": [["Zr", "4a", 0, 0.75, 0.125], ["Cr", "8d", 0, 0, 0.5]], "relaxed_in": "r²SCAN", "starting_structure": "a measured one from the Crystallography Open Database"}, "notes_on_the_results": {"notes": ["Thermal expansion, quasi-harmonic to first order, in the DFT code with PBEsol, after relaxing the crystal again in that method, to 14.60 Å³ per atom (13% less than in r²SCAN) and space group Fd-3m. There it has lost its moments, so it is in another electronic state. The expansion isn't settled, since that state's volume is 13% smaller than the ground state's, so its expansion would be another crystal's.", "Structure in PBEsol: {\"group\": \"Fd-3m\", \"origin\": 2, \"cell\": {\"a\": 7.051}, \"sites\": [[\"Zr\", \"8a\", 0.125, 0.125, 0.125], [\"Cr\", \"16d\", 0.5, 0.5, 0.5]]} Neighbours: Zr has 12 Cr at 2.92 Å and 4 Zr at 3.05 Å. Cr has 6 Cr at 2.49 Å and 6 Zr at 2.92 Å [icosahedron]."]}, "run_times": {"this_calculation": ["PBEsol single point, 3 runs (6 atoms): from 5 s (1,024 k-points) to 53 s (1,024 k-points, spin-polarised) on 4 vCPUs (Intel Xeon), summing to 65 s.", "PBEsol relaxation, 2 runs (6 atoms): 8 s (7×7×7 k-mesh, 6 steps) and 8 s (432 k-points, 5 steps) on 4 vCPUs (Intel Xeon).", "Together these used 5.4 vCPU-minutes."]}}